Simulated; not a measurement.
{"formula": "HfTaPd6", "space_group": "P6_3/mmc", "property": "electric field gradients and quadrupole couplings", "method": {"name": "r²SCAN", "program": "our DFT code", "known_error": "In our tests on 74 crystals, 83 quadrupole couplings of various elements lay typically 10% from the measured ones, and within 25% four times in five, though small ones can be far off."}, "notes": ["The gradients are for atoms at rest. Vzz is the tensor's principal value of largest size. A coupling is the size of eQVzz/h, for the isotope's tabulated quadrupole moment Q (Stone, IAEA, INDC(NDS)-0833, 2021). A site's number counts its element's sites in the structure's order.", "Spin–orbit coupling is left out, which can move the gradients at and beside Hf and Ta. In our tests it moved some heavy elements' by next to nothing, and Bi's in Bi₂Se₃ by over half."], "caution": "Some of these results are doubtful; see the notes after them.", "structure": {"cell": {"a": 5.564, "c": 9.246}, "sites": [["Hf", "2c", "1/3", "2/3", 0.25], ["Ta", "2a", 0, 0, 0], ["Pd", "6g", 0.5, 0, 0], ["Pd", "6h", 0.8345, 0.669, 0.25]], "relaxed_in": "r²SCAN", "starting_structure": "a calculated one, made by putting other elements into a structure from the Materials Project or the Crystallography Open Database and relaxing it with the learned potential PET-OMat"}, "values": {"sites": {"Hf": {"Vzz_1e21_V_per_m2": 1.66, "asymmetry": 0.0, "Vzz_axis": "along c", "isotope": "177Hf", "quadrupole_coupling_size_MHz": 135, "highest_NQR_line_MHz": 29.0}, "Ta": {"Vzz_1e21_V_per_m2": -20.5, "asymmetry": 0.0, "isotope": "181Ta", "quadrupole_coupling_size_MHz": 1570, "highest_NQR_line_MHz": 336}, "Pd1": {"Vzz_1e21_V_per_m2": -8.47, "asymmetry": 0.31, "isotope": "105Pd", "quadrupole_coupling_size_MHz": 135, "highest_NQR_line_MHz": 39.8}, "Pd2": {"Vzz_1e21_V_per_m2": 9.15, "asymmetry": 0.56, "isotope": "105Pd", "quadrupole_coupling_size_MHz": 146, "highest_NQR_line_MHz": 41.5}}}, "ground_state": {"method": "r²SCAN", "program": "our DFT code", "energy_above_hull_meV_per_atom": 29, "magnetic_order": "none"}, "notes_on_the_results": {"notes": ["At Hf, a coarser mesh of k-points changes the gradient by 6%.", "The gradient at Pd1 and Pd2 is what is left of large parts that cancel. In our repeats of gradients over 0.3 × 10²¹ V/m² that passed our other checks, our DFT code's and VASP's sizes differed by over a quarter at 3 of 36 sites of Pd and 12 of 55 of Pt.", "At Ta, Pd1 and Pd2, a coarser mesh of k-points may change the gradient by up to a quarter, or by 0.04 × 10²¹ V/m² where it is small."]}, "run_times": {"this_property": ["Our DFT code, r²SCAN single point with electric field gradients (16 atoms, 1,008 k-points): 30 s on 16 vCPUs (Intel Xeon).", "Our DFT code, r²SCAN single point with electric field gradients (16 atoms, 486 k-points): 67 s on 4 vCPUs (Intel Xeon).", "Together these used 12 vCPU-minutes."]}}